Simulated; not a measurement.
{"property": "hyperfine couplings of a paramagnetic defect, as ESR and ENDOR would see them", "host": "α-quartz SiO₂", "formula": "SiO2", "defect": "B on a site of Si next to an interstitial Li", "symbol": "B_Si–Li_i", "charge": 1, "spin_S": "1/2", "method": "Every coupling is calculated by DFT, and not measured, in the plane-wave PAW program VASP 6.6.1 (a patched build), with the tensors as in Szász, Hornos, Marsman and Gali (Phys. Rev. B 88, 075202). Each is under its method's name: the screened hybrid HSE06; DD-PBE0, an unscreened hybrid with a share of 1/ε∞ = 0.417 of exact exchange (with ε∞ from r²SCAN in our DFT code); the meta-GGA r²SCAN; or the GGA PBEsol. With less exact exchange a trapped carrier tends to spread further. The cell has 144 sites, on r²SCAN's lattice from our DFT code, with the Γ point alone, a cutoff of 435 eV and the PAW files B, Li_sv_GW, O and Si_GW. The starting structure and the spin came from an earlier search over sites, shapes and spins, in r²SCAN and HSE06 in our DFT code. HSE06 relaxed it at that spin, aiming at forces under 0.05 eV/Å. Each method was then made self-consistent at that one structure and spin, from HSE06's orbitals. The contact term includes VASP's perturbative term for the core's polarisation at B and O, which VASP finds with a GGA's potential in every method. It leaves out the frozen core's polarisation at Si. The calculation is scalar-relativistic, with no spin–orbit coupling, and so has no g shift and no orbital term. It has no vibrations either. Nuclear spins, moments and abundances are from EasySpin's table, after Stone (IAEA INDC(NDS)-0658 and 0650).", "lab_check": "For nuclei other than transition-metal guests' own, the method passed its check against 73 measured couplings of 45 centres: HSE06's median error in a coupling's size was 7%, with 65 within 30%. DD-PBE0's was 7%, r²SCAN's 10% and PBEsol's 19%. HSE06's median error in 16 measured quadrupole couplings' sizes was 8%, and 58 of 71 centres had the point group of their source's model. Signs weren't checked, and many of the measured values were read from abstracts or from others' tables. Another 8 measured centres have no finished calculation.", "known_error": "In tests in HSE06 on a few centres, the largest coupling of the atom with the most spin changed by up to 7% in a cell twice as large (5 centres, in SiC, AlN, Si₃N₄ and HfO₂), by up to 3% with a higher cutoff and finer grids (9 centres), and by under 1% when relaxed further (10). In the first two of those tests, weaker couplings changed by up to 11% and 6%. All of those were at the Γ point. For five more centres in smaller cells of InGaZnO₄, In₂O₃ and ZnO, three of them at a mean-value point, the higher cutoff and finer grids changed none by over 4%. In narrower gaps the spin reaches further, and the errors are larger: for Se⁺ in Si, in PBEsol, 512 sites on a mesh changed the nearest Si's coupling by about 20%, and a weaker one by over a factor of two. Each PAW file was tested on a few small radicals or free ions, against all-electron X2C in PySCF in the same functional, with the coupling's operator by our own code. Each isotope below has VASP's error in a for the worst test with s-like spin, and for the worst with pure p or d spin, whose a comes from polarisation alone, where there was such a test. Those errors are percentages of the all-electron HSE06 value, and a positive one lies on the side away from zero. With p or d spin, much of r²SCAN's and PBEsol's difference from HSE06 in a is this error in the core's treatment, so b and the atoms' spins compare the functionals more fairly. The field gradients weren't tested in that way. Quadrupole couplings of B, Zn, Ga, Ge and In may be somewhat off. Searching 61 defects again, with three times the random moves, found a lower state at 7 of their 183 stable charges (4%).", "definitions": "Couplings are for H = S·A·I, with the state's whole spin S, and include the sign of the isotope's magnetic moment. The isotropic part a is the contact term. The axial part b is half of the dipolar principal value of largest size, so an axial tensor has a + 2b along its axis and a − b across it. At g = 2, 28.0 MHz splits a line by 1 mT. Vzz is the electric field gradient's principal value of largest size, and η is |Vxx − Vyy|/|Vzz|. In the methods other than HSE06, b and Vzz are from the principal values whose axes lie nearest to HSE06's. An atom's spin is the net spin, in electrons, of all the space that is nearer to it than to any other atom, so a vacancy's is shared among its neighbours. The parts by angular momentum are those within its PAW sphere, which misses much of a diffuse orbital and can take in some of a neighbour's. Places are in Å from the defect's middle. They and the axes are in the Cartesian frame of the primitive cell below. A small v is a vacancy.", "notes": ["The quadrupole coupling of Li may be somewhat too large. "], "structure_in_HSE06": {"in_words": "One Li lies between the sites, with 4 O at 1.90 to 2.07 Å. One B lies 0.65 Å from a 4-fold site of Si, with 3 O at 1.35 to 1.41 Å. Those two atoms are 2.73 Å apart.", "atoms_as_element_x_y_z_spin": ["Li 0.81 -1.10 -0.05 0.00", "B -0.81 1.10 0.05 0.00", "O -0.30 1.99 0.91 0.00", "O -1.32 1.45 -1.16 0.01", "O -0.86 -0.26 0.44 0.00", "O 1.37 0.48 -0.96 0.90", "O 2.26 -2.18 0.87 0.00", "O 1.09 -2.78 -1.23 0.00"]}, "spin_on_all_atoms_by_element": {"HSE06": {"B": 0.0, "Li": 0.0, "O": 1.01, "Si": -0.01}, "DD-PBE0": {"B": 0.0, "Li": 0.0, "O": 1.01, "Si": -0.01}, "r²SCAN": {"B": 0.0, "Li": 0.0, "O": 1.02, "Si": -0.01}, "PBEsol": {"B": 0.0, "Li": 0.0, "O": 1.01, "Si": -0.01}}, "isotopes": {"⁷Li": {"I": "3/2", "γ/2π_MHz/T": 16.548, "Q_barn": -0.04, "natural_abundance_percent": 92.41, "tests_on_radicals": {"with s-like spin": {"all_electron_a_in_HSE06_MHz": 385, "VASP's_error_percent": {"HSE06": -5, "r²SCAN": -7, "PBEsol": -4}}}}, "¹¹B": {"I": "3/2", "γ/2π_MHz/T": 13.663, "Q_barn": 0.04059, "natural_abundance_percent": 80.1, "tests_on_radicals": {"with s-like spin": {"all_electron_a_in_HSE06_MHz": 375, "VASP's_error_percent": {"HSE06": 1, "r²SCAN": 2, "PBEsol": 4}}, "with pure p spin": {"all_electron_a_in_HSE06_MHz": -22.0, "VASP's_error_percent": {"HSE06": 99, "r²SCAN": -81, "PBEsol": 5}}, "VASP's_error_in_b_in_HSE06_percent": 2}}, "¹⁷O": {"I": "5/2", "γ/2π_MHz/T": -5.774, "Q_barn": -0.0256, "natural_abundance_percent": 0.038, "tests_on_radicals": {"with s-like spin": {"all_electron_a_in_HSE06_MHz": -275, "VASP's_error_percent": {"HSE06": 3, "r²SCAN": 15, "PBEsol": 6}}, "with pure p spin": {"all_electron_a_in_HSE06_MHz": -58.8, "VASP's_error_percent": {"HSE06": 5, "r²SCAN": 69, "PBEsol": 19}}, "VASP's_error_in_b_in_HSE06_percent": 2}}, "²⁹Si": {"I": "1/2", "γ/2π_MHz/T": -8.465, "natural_abundance_percent": 4.6832, "tests_on_radicals": {"with s-like spin": {"all_electron_a_in_HSE06_MHz": -416, "VASP's_error_percent": {"HSE06": 1, "r²SCAN": -5, "PBEsol": 2}}, "with pure p spin": {"all_electron_a_in_HSE06_MHz": -145, "VASP's_error_percent": {"HSE06": 3, "r²SCAN": -15, "PBEsol": 8}}, "VASP's_error_in_b_in_HSE06_percent": -1}}}, "about_the_shells": "No symmetry was imposed on the runs. The approximate point group has those of the crystal's operations that keep the nearby atoms within 0.07 Å (0.2 Å in a flexible network, if its bonds match), and the main spins and their couplings within 15%, in HSE06 or on a mesh if one was run. Spins and tensors are averaged over it, since the supercell and its k-point often have less symmetry than the defect. Where they split like nuclei by more than that, the group found is too low. A shell is the nuclei of one element that lie about as far from the defect's middle and whose principal values match within about 5% of the largest, by symmetry or by chance. Its values are their mean, and its place, neighbours and axis are those of one of them. Only the defect's own atoms, those with the most spin and the most strongly coupled are given, and none that lies nearly as close to the defect's image in the next cell. The values are for one frozen structure, whose spin can be gathered on fewer atoms than ESR finds. A real centre that hops or tunnels between like distortions shows their average, and one on another of the host's sites may differ.", "approximate_point_group": "C1", "shells": [{"nucleus": "⁷Li", "count": 1, "role": "the defect's own", "place_Å": "0.81 -1.10 -0.05", "from_the_nearest_atom_with_the_most_spin_Å": 1.9, "neighbours": "4 O at 1.90 to 2.07 Å", "spin_on_each_atom": {"HSE06": 0.0, "DD-PBE0": 0.0, "r²SCAN": -0.001, "PBEsol": 0.0}, "spin_in_its_sphere_in_HSE06": {"p": -0.001}, "isotropic_a_MHz": {"HSE06": -3.5, "DD-PBE0": -3.96, "PBEsol": -2.57}, "axial_b_MHz": {"HSE06": 3.24, "DD-PBE0": 3.35, "r²SCAN": 3.04, "PBEsol": 2.63}, "principal_values_in_HSE06_MHz": [-7.14, -6.33, 2.97], "axis_of_b_in_HSE06": "0.27 0.82 -0.51", "quadrupole_coupling_eQVzz/h_MHz": {"HSE06": 0.14, "DD-PBE0": 0.14, "r²SCAN": 0.15, "PBEsol": 0.11}}, {"nucleus": "¹¹B", "count": 1, "role": "the defect's own", "place_Å": "-0.81 1.10 0.05", "from_the_nearest_atom_with_the_most_spin_Å": 2.49, "neighbours": "3 O at 1.35 to 1.41 Å", "spin_on_each_atom": {"HSE06": -0.002, "DD-PBE0": -0.002, "r²SCAN": -0.002, "PBEsol": -0.003}, "spin_in_its_sphere_in_HSE06": {"p": -0.001}, "isotropic_a_MHz": {"HSE06": -0.34, "DD-PBE0": -0.19, "r²SCAN": -0.57, "PBEsol": -1.13}, "core's_part_of_a_in_HSE06_MHz": 0.11, "axial_b_MHz": {"HSE06": 1.25, "DD-PBE0": 1.33, "r²SCAN": 1.14, "PBEsol": 0.85}, "principal_values_in_HSE06_MHz": [2.15, -1.72, -1.44], "axis_of_b_in_HSE06": "0.86 -0.26 -0.44", "quadrupole_coupling_eQVzz/h_MHz": {"HSE06": 3.53, "DD-PBE0": 3.68, "r²SCAN": 3.53, "PBEsol": 3.22}, "η_in_HSE06": 0.23}, {"nucleus": "¹⁷O", "count": 1, "role": "the one with the most spin in HSE06", "place_Å": "1.37 0.48 -0.96", "neighbours": "1 Si at 1.67 Å and 1 Li at 1.90 Å", "spin_on_each_atom": {"HSE06": 0.897, "DD-PBE0": 0.936, "r²SCAN": 0.844, "PBEsol": 0.713}, "spin_in_its_sphere_in_HSE06": {"s": 0.012, "p": 0.701}, "isotropic_a_MHz": {"HSE06": -44.4, "DD-PBE0": -55.7, "r²SCAN": -94.6, "PBEsol": -22.8}, "core's_part_of_a_in_HSE06_MHz": 111, "axial_b_MHz": {"HSE06": -133, "DD-PBE0": -137, "r²SCAN": -127, "PBEsol": -105}, "principal_values_in_HSE06_MHz": [-310, 89.2, 88.1], "axis_of_b_in_HSE06": "0.71 0.26 0.65", "quadrupole_coupling_eQVzz/h_MHz": {"HSE06": -15.4, "DD-PBE0": -16.0, "r²SCAN": -14.4, "PBEsol": -11.5}, "η_in_HSE06": 0.48}, {"nucleus": "²⁹Si", "count": 1, "place_Å": "2.32 1.17 -2.16", "from_the_nearest_atom_with_the_most_spin_Å": 1.67, "neighbours": "4 O at 1.59 to 1.67 Å", "spin_on_each_atom": {"HSE06": -0.009, "DD-PBE0": -0.007, "r²SCAN": -0.013, "PBEsol": -0.01}, "spin_in_its_sphere_in_HSE06": {"s": -0.004, "p": -0.01}, "isotropic_a_MHz": {"HSE06": 34.5, "DD-PBE0": 35.7, "r²SCAN": 36.0, "PBEsol": 32.3}, "axial_b_MHz": {"HSE06": -0.88, "DD-PBE0": -0.78, "r²SCAN": -0.67, "PBEsol": -0.64}, "principal_values_in_HSE06_MHz": [35.8, 34.9, 32.7], "axis_of_b_in_HSE06": "-0.61 -0.43 0.67"}, {"nucleus": "¹⁷O", "count": 1, "place_Å": "3.68 1.40 -1.35", "from_the_nearest_atom_with_the_most_spin_Å": 2.51, "neighbours": "2 Si at 1.60 to 1.63 Å", "spin_on_each_atom": {"HSE06": 0.068, "DD-PBE0": 0.046, "r²SCAN": 0.09, "PBEsol": 0.116}, "spin_in_its_sphere_in_HSE06": {"s": 0.001, "p": 0.062}, "isotropic_a_MHz": {"HSE06": -4.46, "DD-PBE0": -6.55, "r²SCAN": -8.65, "PBEsol": -1.83}, "core's_part_of_a_in_HSE06_MHz": 10.6, "axial_b_MHz": {"HSE06": -13.0, "DD-PBE0": -9.44, "r²SCAN": -16.7, "PBEsol": -19.6}, "principal_values_in_HSE06_MHz": [-30.4, 8.59, 8.48], "axis_of_b_in_HSE06": "0.79 0.30 -0.53", "quadrupole_coupling_eQVzz/h_MHz": {"HSE06": -5.19, "DD-PBE0": -5.47, "r²SCAN": -4.74, "PBEsol": -4.51}, "η_in_HSE06": 0.45}, {"nucleus": "¹⁷O", "count": 1, "place_Å": "2.37 0.09 -3.34", "from_the_nearest_atom_with_the_most_spin_Å": 2.61, "neighbours": "2 Si at 1.60 to 1.62 Å", "spin_on_each_atom": {"HSE06": 0.017, "DD-PBE0": 0.011, "r²SCAN": 0.027, "PBEsol": 0.044}, "spin_in_its_sphere_in_HSE06": {"s": 0.001, "p": 0.016}, "isotropic_a_MHz": {"HSE06": -3.63, "DD-PBE0": -3.85, "r²SCAN": -5.0, "PBEsol": -2.31}, "core's_part_of_a_in_HSE06_MHz": 2.69, "axial_b_MHz": {"HSE06": -3.68, "DD-PBE0": -2.66, "r²SCAN": -5.32, "PBEsol": -7.57}, "principal_values_in_HSE06_MHz": [-11.0, 0.28, -0.18], "axis_of_b_in_HSE06": "0.79 0.24 -0.57", "quadrupole_coupling_eQVzz/h_MHz": {"HSE06": -5.23, "DD-PBE0": -5.39, "r²SCAN": -4.88, "PBEsol": -4.68}, "η_in_HSE06": 0.26}, {"nucleus": "²⁹Si", "count": 1, "place_Å": "4.71 0.89 -0.20", "from_the_nearest_atom_with_the_most_spin_Å": 3.45, "neighbours": "4 O at 1.60 to 1.63 Å", "spin_on_each_atom": {"HSE06": 0.0, "DD-PBE0": 0.0, "r²SCAN": 0.0, "PBEsol": 0.0}, "spin_in_its_sphere_in_HSE06": {"p": -0.001, "d": 0.001}, "isotropic_a_MHz": {"HSE06": 2.21, "DD-PBE0": 1.95, "r²SCAN": 2.97, "PBEsol": 2.75}, "axial_b_MHz": {"HSE06": -0.45, "DD-PBE0": -0.42, "r²SCAN": -0.47, "PBEsol": -0.47}, "principal_values_in_HSE06_MHz": [2.73, 2.58, 1.3], "axis_of_b_in_HSE06": "0.97 0.09 0.22"}], "agreement_between_methods": {"about": "Each is against HSE06. The overlap is 1 − Σ|s − s′|/Σ(|s| + |s′|) over all atoms, and is 1 where their spins are the same. The counts and the mean are over the shells above that have a principal value of 5 MHz or more in HSE06, and the mean is of the changes' sizes, in the principal value whose axis lies nearest to that of HSE06's largest.", "DD-PBE0": {"overlap_of_the_atoms'_spins": 0.96, "shells_with_the_same_sign_of_a": "5 of 5", "same_strongest_shell": true, "mean_change_in_the_largest_principal_value_percent": 10}, "r²SCAN": {"overlap_of_the_atoms'_spins": 0.94, "shells_with_the_same_sign_of_a": "4 of 4", "same_strongest_shell": true, "mean_change_in_the_largest_principal_value_percent": 24}, "PBEsol": {"overlap_of_the_atoms'_spins": 0.82, "shells_with_the_same_sign_of_a": "5 of 5", "same_strongest_shell": true, "mean_change_in_the_largest_principal_value_percent": 30}}, "host_crystal": {"space_group": "P3_221", "primitive_cell_Å": ["4.9192 0.0000 0.0000", "-2.4596 4.2602 0.0000", "0.0000 0.0000 5.4160"], "supercell_matrix": [[-2, 1, 0], [-2, -3, 0], [2, 1, 2]], "nearest_image_Å": 13}, "run_times": ["a rough start in PBEsol or PBEsol+U, an HSE06 relaxation, and the couplings in HSE06 and then in the three other methods, in VASP (145 atoms): 3,917 s on 16 vCPUs (AMD EPYC)."]}